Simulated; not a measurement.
{"formula": "Ta2MnPt9", "space_group": "P4/mmm", "property": "orbital make-up of the electronic states", "method": {"name": "r²SCAN, with Löwdin's projections of the states", "program": "our DFT code", "known_error": "In our tests on 61 crystals, our DFT code and VASP agreed within 0.05 eV on a centre and 1 point on a share nine times in ten, but another choice of orbitals often changes a share by 10 to 60% of itself, and typically moves a centre by 0.1 eV, or by 0.3 for an early metal's d and 0.7 for a metal's p."}, "notes": ["Our DFT code projects the states on free atoms' orbitals, made orthogonal by Löwdin's method, and our own script averages over energy, so counts and shares are approximate.", "A shell's centre is the mean energy of the middle 80% of its filled states, over all its element's atoms, and its marks are the means around their 10% and 90% points. Its count includes its share of the bonds, so a formally empty shell has one too.", "Energies are from the Fermi level, and states are counted down to −12 eV, or −17 for Ta 5d. A shell may have gaps between its marks, so its centre is a mean and needn't be a level. Weight in a distant band can pull a mark far out, and the centre too.", "Densities of states are of both spins, and are converged to about 5%, except beside narrow peaks and in dips. Those at the Fermi level are averaged over about 0.1 eV, so beside a steep edge they take in its tail.", "The rest of the states lies in shells that aren't named, such as most elements' outer s, or in no orbital, as between the atoms. Most metals' empty p shells aren't projected on, so their neighbours' counts and shares take in part of that weight.", "These states are calculated without spin–orbit coupling, which would split Pt 5d and Ta 5d.", "The remaining notes are on the crystal's structure and ground state.", "r²SCAN can give a metal moments that are too large, or that the real one lacks, and can choose the wrong order."], "structure": {"cell": {"a": 3.964, "c": 11.829}, "sites": [["Ta", "2g", 0, 0, 0.3254], ["Mn", "1a", 0, 0, 0], ["Pt", "1c", 0.5, 0.5, 0], ["Pt", "2e", 0, 0.5, 0.5], ["Pt", "2h", 0.5, 0.5, 0.3357], ["Pt", "4i", 0, 0.5, 0.1704]], "relaxed_in": "r²SCAN", "starting_structure": "a calculated one from the Alexandria database"}, "values": {"filled_shells": {"Ta 5d": {"electrons_per_atom": 3.8, "centre_eV": -4.62, "lower_mark_eV": -7.3, "upper_mark_eV": -1.7}, "Mn 3d": {"electrons_per_atom": 5.4, "centre_eV": -3.38, "lower_mark_eV": -5.5, "upper_mark_eV": -1.6}, "Pt 5d": {"electrons_per_atom": 9.0, "centre_eV": -4.24, "lower_mark_eV": -6.8, "upper_mark_eV": -1.6}}, "states_at_the_fermi_level_per_eV_per_atom": 0.085, "mean_states_per_eV_per_atom_in_ranges_from_the_fermi_level": {"−1.5 to 0 eV": 0.49, "−0.3 to 0 eV": 0.1, "0 to 0.3 eV": 0.28, "0 to 1.5 eV": 0.91}, "shares_at_the_fermi_level_percent": {"Pt 5d": 41, "Ta 5d": 36, "Mn 3d": 1, "the rest": 22}, "states_at_the_fermi_level_per_eV_per_atom_of_its_element": {"Ta 5d": 0.18, "Mn 3d": 0.011, "Pt 5d": 0.046}}, "ground_state": {"method": "r²SCAN", "program": "our DFT code", "energy_above_hull_meV_per_atom": 26, "magnetic_order": "antiferromagnetic"}, "notes_on_the_results": {"notes": ["Within 1.5 eV of the Fermi level the density of states, per eV and atom and averaged over about 0.1 eV, is highest (1.23) at +1.10 eV. Within 1.5 eV of the Fermi level it is lowest (0.073) at −0.05 eV."]}, "run_times": {"this_property": ["Our DFT code, r²SCAN single point with density of states (24 atoms, 225 k-points, 1,377-point k-mesh for the density of states, spin-polarised): 10 min on 16 vCPUs (AMD EPYC)."]}}